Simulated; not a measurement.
{"formula": "Cr2AsN", "space_group": "Pmmn", "property": "magnetic ground state among collinear orders", "method": {"name": "r²SCAN", "program": "dft", "known_error": "On metals of V to Ni other than oxides and halides in our tests, it told rightly whether a magnet has a net moment or is an antiferromagnet in 82 of 96, made strong magnets' net moments 14% too large on average, and gave moments to 13 of 22 that have no magnetic order. Its competing phases and elements may have used any of our builds. Put on one zero, their energies agreed within 0.13 meV per atom in nine of ten, but about one magnetic run in fifty ended in another state."}, "notes": ["The moments are spins alone, and a site's is that within a sphere whose radius is about 0.4 of its atom's shortest bond.", "Plain r²SCAN's moments in the antiferromagnetic metals that we tested were about right where the measured ones are large, but 1 to 2 μB too high where those are about 2 μB or less. Plain r²SCAN also gives moments, small or large, to many metals that have no magnetic order."], "caution": "Some of these results are doubtful; see the notes after them.", "structure": {"origin_choice": 2, "cell": {"a": 3.206, "b": 5.307, "c": 5.798}, "sites": [["Cr", "4e", 0.25, 0.0134, 0.1903], ["As", "2a", 0.25, 0.25, 0.5804], ["N", "2b", 0.25, 0.75, 0.9317]], "relaxed_in": "r²SCAN", "starting_structure": "a calculated one from the Open Quantum Materials Database"}, "values": {"magnetic_order": "antiferromagnetic", "kind_of_order_is_decided_in_this_method": true, "net_moment_μB_per_formula_unit": 0.0, "site_moments_μB": {"Cr": [2.29, -2.29]}, "list_of_orders": [{"order": "the ground state's order (spins opposed in all of the Cr–Cr pairs at 2.51 Å, all at 2.73 Å, none at 3.94 Å and all at 4.07 Å)", "energy_meV_per_magnetic_atom": -336}, {"order": "spins opposed in all of the Cr–Cr pairs at 2.51 Å, all at 2.73 Å, all at 3.94 Å and all at 4.07 Å", "energy_meV_per_magnetic_atom": -307}, {"order": "spins opposed in none of the Cr–Cr pairs at 2.51 Å, all at 2.73 Å, all at 3.94 Å and none at 4.07 Å", "energy_meV_per_magnetic_atom": -177}, {"order": "spins opposed in none of the Cr–Cr pairs at 2.51 Å, half at 2.73 Å, half at 3.94 Å and all at 4.07 Å", "energy_meV_per_magnetic_atom": -106}, {"order": "parallel spins", "energy_meV_per_magnetic_atom": 0}]}, "ground_state": {"method": "r²SCAN", "program": "dft", "energy_above_hull_meV_per_atom": 188}, "notes_on_the_results": {"notes": ["By their coarse meshes of k-points, the list's energies can be several meV off.", "Spins are opposed in all of the Cr–Cr pairs at 2.51 Å and in all at 2.73 Å. The pairs that N bridges at over 140° are Cr–N–Cr at 4.07 Å (142°), all opposed.", "This is the lowest state found from 35 collinear starts. The list's distances and energies, per Cr, are from rougher runs with fewer k-points, on one structure close to the final one. With the two compared states relaxed and with the full k-points, this state lies 297 meV per Cr below parallel spins. The list leaves out further states, from −89 up.", "The ground state's bands, in r²SCAN, touch or overlap only slightly, and that functional can close a real gap."]}}